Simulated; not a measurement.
{"formula": "LaNiPtAl2", "space_group": "P4/nmm", "property": "relaxed structure and formation energy", "method": {"name": "r²SCAN", "program": "dft", "known_error": "On alloys and other crystals with few anions or none in our tests, it missed measured formation enthalpies by 0.05 eV per atom and volumes by 1.5% on average. Its competing phases and elements may have used any of our builds. Put on one zero, their energies agreed within 0.13 meV per atom in nine of ten, but about one magnetic run in fifty ended in another state."}, "notes": ["A learned potential took the relaxation's first steps, and DFT finished it. No distortion of lower symmetry was looked for, except any that an order of spins or orbitals brings, so the crystal may be unstable against one.", "The values with spin–orbit coupling rest on a further run, with no atom moved. All the others leave it out.", "The hull is built from a list of measured and predicted phases of these elements, in the same method. Most of those were relaxed by a learned potential and then loosely by DFT, which in a few left the potential's cell as it was.", "In our tests the cohesive energies of 22 transition metals missed by 0.4 eV per atom on average, and a compound carries its elements' errors in proportion.", "The states at the Fermi level are averaged over about 0.1 eV.", "A label such as Al1 counts that element's sites, in the structure's order.", "The formation energy is relative to double hcp La, ferromagnetic fcc Ni, fcc Pt and fcc Al.", "Our list of phases has no other structure of this formula, so none was compared."], "values": {"formation_energy_eV_per_atom": -0.887, "energy_above_hull_meV_per_atom": 59, "cohesive_energy_eV_per_atom": 5.18, "band_gap_eV": 0.0, "states_at_fermi_level_per_eV_per_atom": 0.71, "unenhanced_sommerfeld_coefficient_mJ_per_K2_per_mol_of_atoms": 1.68, "density_g_per_cm3": 7.97, "volume_Å3_per_atom": 18.62, "magnetic_order": "none", "formation_energy_with_spin_orbit_eV_per_atom": -0.886, "band_gap_with_spin_orbit_eV": 0.0, "states_at_fermi_level_with_spin_orbit_per_eV_per_atom": 0.68, "dimensions_of_bonding": 3, "is_polar": false, "nearest_neighbours_Å": {"Ni–Al": 2.42, "Pt–Al": 2.53, "La–Ni": 3.19}, "neighbours": {"La": "4 Ni at 3.19 Å, 4 Pt at 3.31 Å and 9 Al (4 at 3.32, 4 at 3.39 and 1 at 3.41 Å)", "Ni": "4 Al at 2.42 Å, 4 Ni at 3.07 Å and 4 La at 3.19 Å", "Pt": "5 Al (1 at 2.53 and 4 at 2.56 Å) and 4 La at 3.31 Å", "Al1": "4 Pt at 2.56 Å, 4 Al at 3.07 Å and 4 La at 3.39 Å [distorted cuboctahedron]", "Al2": "4 Ni at 2.42 Å, 1 Pt at 2.53 Å and 5 La (4 at 3.32 and 1 at 3.41 Å)"}, "lowest_mixture_of_other_formulas": [{"formula": "LaPtAl", "space_group": "Pnma", "share_of_atoms": 0.6, "formation_energy_eV_per_atom": -1.125, "structure_is_from": "the Materials Project"}, {"formula": "NiAl", "space_group": "Pm-3m", "share_of_atoms": 0.4, "formation_energy_eV_per_atom": -0.676, "structure_is_from": "the Materials Project"}], "energy_above_that_mixture_meV_per_atom": 59}, "structure": {"origin_choice": 2, "cell": {"a": 4.337, "c": 9.9}, "sites": [["La", "2c", 0.25, 0.25, 0.2368], ["Ni", "2a", 0.75, 0.25, 0], ["Pt", "2c", 0.25, 0.25, 0.6365], ["Al", "2b", 0.75, 0.25, 0.5], ["Al", "2c", 0.25, 0.25, 0.8923]], "relaxed_in": "r²SCAN", "before_relaxation": {"source": "a calculated one from the Open Quantum Materials Database", "space_group": "P4/nmm", "origin_choice": 2, "cell": {"a": 4.352, "c": 9.892}, "sites": [["La", "2c", 0.25, 0.25, 0.2365], ["Ni", "2a", 0.75, 0.25, 0], ["Pt", "2c", 0.25, 0.25, 0.6364], ["Al", "2b", 0.75, 0.25, 0.5], ["Al", "2c", 0.25, 0.25, 0.8923]]}}, "notes_on_the_results": {"notes": ["No lower state came from starting with parallel or opposed spins."]}, "run_times": {"relaxation_and_ground_state": ["The learned potential PET-OMat, first guess at the structure, which DFT may not use (10 atoms): 16 s on 4 vCPUs (Intel Xeon).", "r²SCAN single point, 9 runs (10 atoms): from 10 s (192 k-points, light settings) to 45 s (192 k-points, spin-polarised, light settings) on 4 vCPUs, summing to 3.2 min.", "r²SCAN single point, 3 runs (20 atoms, spin-polarised, light settings): from 10 s (98 k-points) to 18 s (100 k-points) on 16 vCPUs, summing to 39 s.", "r²SCAN relaxation (10 atoms, 196 k-points, 5 steps): 19 s on 4 vCPUs (Intel Xeon).", "r²SCAN relaxation (10 atoms, 486 k-points, 5 steps): 14 s on 16 vCPUs (Intel Xeon).", "r²SCAN single point with band energies (10 atoms, 256 k-points, bands at 126 k-points): 8 s on 16 vCPUs (Intel Xeon).", "r²SCAN single point with density of states (10 atoms, 147 k-points, 1,176-point k-mesh for the density of states): 22 s on 4 vCPUs (Intel Xeon).", "r²SCAN+SOC single point with density of states (10 atoms, 147 k-points, 1,176-point k-mesh for the density of states): 18 s on 16 vCPUs (Intel Xeon).", "Together these used 38 vCPU-minutes."]}}